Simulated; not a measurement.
{"formula": "Sc2CoNi", "space_group": "P4/mmm", "property": "magnetic moments under pressure", "method": {"name": "r²SCAN, from cells of slightly less and more volume with the shape and atoms relaxed, at 0 K", "program": "dft", "known_error": "In our tests of r²SCAN on three strongly magnetic metals, the net moment's fall with pressure was within 12% of the measured one in two of them, but three times too small in YFe₂, and in 29 crystals whose d ln m/d ln V was 1 or more, another meta-GGA found no magnetic order in half, and typically differed by a factor of two in the rest."}, "notes": ["The remaining notes are on the crystal's structure and ground state.", "r²SCAN puts the magnetic metals Cr, Fe and Co too low in energy beside many of their compounds, so one that has been made can seem unstable, most of all where that element is among its competing phases.", "r²SCAN can give a metal moments that are too large, or that the real one lacks, and can choose the wrong order."], "caution": "The crystal's structure or ground state is in some doubt; see the notes after the results.", "values": {"log_moment_slope_with_log_volume": 1.83, "hydrostatic_bulk_modulus_GPa": 106}, "structure": {"cell": {"a": 4.439, "c": 3.179}, "sites": [["Sc", "2e", 0, 0.5, 0.5], ["Co", "1a", 0, 0, 0], ["Ni", "1c", 0.5, 0.5, 0]], "relaxed_in": "r²SCAN", "starting_structure": "a calculated one from the Alexandria database"}, "ground_state": {"method": "r²SCAN", "program": "dft", "energy_above_hull_meV_per_atom": 6, "magnetic_order": "ferromagnetic"}, "notes_on_the_results": {"notes": ["With 2% less and more volume (steps of 0.02 in ln V), and the shape and atoms relaxed, in the same magnetic order, the pressure changes by +2.21 and −2.04 GPa, which is a bulk modulus of 106 GPa. Each 1% of volume changes a by 0.35% and c by 0.30%.", "The integral of the spin density's size, which is 0.68 μB per atom, changes by −3.66% when squeezed and by +3.66% when stretched, so d ln m/d ln V is 1.83. The net moment changes by −0.003 and +0.003 μB per formula unit.", "The remaining notes are on the crystal's structure and ground state.", "The crystal lies 6 meV per atom above another structure of this formula, one from Alexandria in space group P4/mmm too but with its atoms arranged differently."]}, "run_times": {"this_property": ["r²SCAN relaxation in a fixed cell, 5 runs (4 atoms, 3,328 k-points, spin-polarised, 1 step): 7 to 19 s each on 16 vCPUs, summing to 65 s."]}}